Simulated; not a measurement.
{"formula": "Ta2Pd3Se8", "space_group": "Pbam", "property": "point defect", "of": {"defect": "Ta vacancy"}, "method": {"name": "r²SCAN supercell at one k-point, searched from several starting structures in PBEsol, corrected for its size, and set against HSE06's band edges", "program": "VASP 6.6.1, with our DFT code for the band edges and the permittivity, and pydefect 0.10.1 for the correction"}, "notes": ["Charges from +3 to −5 were calculated, in a supercell of 78 atoms whose images lie 10.7 Å apart. There, at one mean-value k-point, away from Γ, VASP relaxed 70 defect structures with PBEsol, and then, with r²SCAN, the best at each charge that the defect held. A relaxation stops, often at its first step in the second functional, once it is predicted to gain under 4 meV more in the first or 8 meV in the second, and that gain is counted. One that runs out of steps may have up to 50 meV left. The size correction (after Kumagai and Oba) uses a static permittivity of 11.5 to 17.7 by axis.", "At a charge of −3 or above, the vacancy's holes can bond the anions around it in many ways. So further starting structures brought those anions together, or moved one towards the empty site. The most promising new structures, if any, were also relaxed in r²SCAN, and count where it finds them clearly lower. A still lower one isn't ruled out."], "caution": "Some of these results are doubtful; see the notes after them.", "structure": {"cell": {"a": 11.053, "b": 15.456, "c": 3.583}, "sites": [["Pd", "2a", 0, 0, 0], ["Pd", "4g", 0.1406, 0.2782, 0], ["Ta", "4h", 0.2007, 0.8769, 0.5], ["Se", "4g", 0.0322, 0.8434, 0], ["Se", "4g", 0.2223, 0.9996, 0], ["Se", "4h", 0.0679, 0.3759, 0.5], ["Se", "4h", 0.2334, 0.7134, 0.5]], "relaxed_in": "r²SCAN", "starting_structure": "a calculated one from the Materials Project"}, "values": {"host_band_gap_eV": 1.24, "stable_charges": [1, 0, -1], "transition_levels": [{"charges": "+1/0", "above_valence_band_eV": 0.56, "below_conduction_band_eV": 0.68}, {"charges": "0/-1", "above_valence_band_eV": 0.79, "below_conduction_band_eV": 0.44}], "formation_energy_with_fermi_level_at_valence_band_top_eV": {"+3": 2.55, "+1": 2.06, "0": 2.62, "-1": 3.41, "-2": 5.05}, "formation_energy_with_fermi_level_in_mid_gap_eV": 2.62, "growth_for_these_energies": {"favours_the_defect": "most", "chemical_potentials_from_elements_at_0_K_eV": {"Ta": -3.17}, "in_equilibrium_with": ["elemental Se", "solid PdSe₂ from the Materials Project"]}, "opposite_growth": {"chemical_potentials_from_elements_at_0_K_eV": {"Ta": -1.32}, "in_equilibrium_with": ["solid TaPd₅ from Alexandria", "solid TaSe₂ from the Materials Project"], "adds_to_formation_energy_eV": 1.85}, "unpaired_electrons": {"+1": 0, "0": 1, "-1": 0}, "capture_of_a_carrier": {"charge_before": 1, "captures": "electron", "zero_phonon_line_eV": 0.68, "relaxation_energy_eV": 0.09, "mean_phonon_energy_meV": null, "huang_rhys_factor": null, "classical_barrier_to_nonradiative_capture_eV": null, "emission_peak_if_radiative_eV": 0.59, "emission_width_at_300_K_eV": 0.16}}, "ground_state": {"method": "r²SCAN", "program": "our DFT code", "energy_above_hull_meV_per_atom": 0, "magnetic_order": "none"}, "notes_on_the_results": {"notes": ["Aligned by the mean electrostatic potential, HSE06's valence-band top lies 0.27 eV below r²SCAN's, and its conduction-band bottom 0.18 eV above r²SCAN's, whose gap is 0.79 eV with the supercell's settings. These values leave out spin–orbit coupling, which narrows the ground state's gap by 0.02 eV. Unless it is said below, a deep level stays put while those edges move, so its depth changes by that edge's shift.", "At a charge of −1, one Pd atom nearby moves 1.0 Å towards the site, and then has 4 Se at 2.44 to 2.50 Å and 1 Ta at 2.88 Å, and 4 atoms have between them formed 2 Se–Se bonds of 2.48 Å. At a charge of 0, with one unpaired electron and 62% of the atoms' spin on two Pd and two Se, one Se atom nearby moves 2.9 Å, into the empty site, and then has 3 Se at 2.42 to 2.58 Å and 2 Pd at 2.85 to 2.88 Å. At a charge of +1, one Se atom nearby moves 3.1 Å, into the empty site, and then has 3 Se at 2.45 to 2.51 Å.", "At a charge of +1 the defect can capture an electron from the conduction-band bottom, which frees 0.68 eV. The atoms then move, by 2.9 amu^½ Å in mass-weighted distance, and give 0.09 eV to phonons, so the emission peaks at 0.59 eV. They relax too little within the cell for the phonons' energy to be told from noise, but by a classical estimate the band is 0.16 eV wide at half its height at 300 K. As it came, that energy is 18 meV, for a Huang–Rhys factor of 5.0, which is only for information. The two states' parabolas cross 0.95 eV up, which is the classical barrier to capture without light. Any error in HSE06's gap passes into these energies. With so little relaxation the barrier can't be told from noise either. In our tests in GaN, this method's emission peaks were 0.15 to 0.9 eV too low.", "These numbers aren't settled, and are only for information. With the Fermi level at the valence-band top, the formation energy came out at 2.23 eV at a charge of +2, 6.30 eV at −3, 8.02 eV at −4 and 9.65 eV at −5.", "At a charge of +3, where it isn't stable, the last carriers may be the band's own, which only so small a cell holds near the defect. The charge 0 is stable by only 0.12 eV, which is within this method's error, so it may not be stable at all. At a charge of 0 and +1 it has in effect become Se on Ta's site beside a vacancy of Se. No barrier to that change was calculated, so a plain vacancy may persist, with other levels. Only the nearest neighbours are listed, so longer bonds may be left out.", "The remaining notes are on the crystal's structure and ground state.", "At its size, the gap in r²SCAN is typically 20 to 40% too narrow, by our tests, and can be under half the real one."], "on_the_method": {"known_error": "This sort of defect wasn't checked systematically, but donors' levels deeper than 0.1 eV were 0.4 eV from measured ones on average, and anion vacancies' 0.6 eV; formation energies were 0.5 eV off for Schottky and Frenkel pairs, nearly all in halides, and a like calculation of neutral oxygen vacancies was 0.8 eV off."}}, "run_times": {"this_property": ["Our DFT code, r²SCAN single point (26 atoms, 20 k-points): 28 s on 4 vCPUs (AMD EPYC).", "Our DFT code, HSE06 single point with band energies (26 atoms, 24 k-points, bands at 5 k-points): 6.0 min on 32 vCPUs (AMD EPYC).", "Our DFT code, HSE06 single point (26 atoms, 24 k-points): 4.1 min on 32 vCPUs (AMD EPYC).", "Our DFT code, r²SCAN single point with band energies (26 atoms, 32 k-points, bands at 4 k-points): 44 s on 4 vCPUs (AMD EPYC).", "Our DFT code, r²SCAN DFPT Γ-point phonons, permittivity and Born charges with their ground state (26 atoms, 40 k-points, 144-point k-mesh for the density and further k-points of its own for the field's response): 18 s on one H100 GPU.", "pydefect, finite-size charge corrections, 92 runs: 2 to 6 s each on 4 vCPUs, summing to 4.9 min.", "Its runs, timed or not, include those on the perfect crystal, and any on an element, but not those behind its hull of competing phases."]}}